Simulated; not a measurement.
{"formula": "BiAuO3", "space_group": "Pnma", "property": "point defect", "of": {"defect": "O vacancy", "site": ["O", "8d", 0.1212, 0.5467, 0.6875]}, "method": {"name": "r²SCAN+rVV10 supercell at one k-point, searched from several starting structures in PBEsol, corrected for its size, and set against HSE06's band edges", "program": "VASP 6.6.1, with our DFT code for the band edges and the permittivity, and pydefect 0.10.1 for the correction", "known_error": "Seven anion vacancies' levels were 0.6 eV from measured ones on average; formation energies were 0.5 eV off for Schottky and Frenkel pairs, nearly all in halides, and a like calculation of neutral oxygen vacancies was 0.8 eV off."}, "notes": ["The remaining notes are on the crystal's structure and ground state.", "In our tests on compounds of Rh, Ir, Pd, Pt or Au with oxygen or a halogen, the gap in r²SCAN+rVV10 was typically 30 to 50% narrower than HSE06's, which may itself be too wide."], "caution": "Some of these results are doubtful; see the notes after them.", "values": {"host_band_gap_eV": 2.02, "stable_charges": [1, 0], "further_charges_may_be_stable": true, "transition_levels": [{"charges": "+1/0", "above_valence_band_eV": 0.84, "below_conduction_band_eV": 1.18}], "formation_energy_with_fermi_level_at_valence_band_top_eV": {"+2": 1.6, "+1": 0.74, "0": 1.58}, "formation_energy_with_fermi_level_in_mid_gap_eV": 1.58, "growth_for_these_energies": {"chemical_potentials_from_elements_at_0_K_eV": {"O": -0.01}, "in_equilibrium_with": ["the phases into which the crystal would decompose, in its place", "solid BiAu₃O₆ (structure by analogy)", "solid Bi₄Au₂O₉ from the Materials Project", "solid BiAu₂O₄ from our own calculations"]}, "unpaired_electrons": {"+1": 1, "0": 0}, "capture_of_a_carrier": {"charge_before": 1, "captures": "electron", "zero_phonon_line_eV": 1.18, "relaxation_energy_eV": 0.58, "mean_phonon_energy_meV": 34, "huang_rhys_factor": 17.0, "classical_barrier_to_nonradiative_capture_eV": 0.15, "emission_peak_if_radiative_eV": 0.59, "emission_width_at_300_K_eV": 0.44}}, "structure": {"cell": {"a": 7.458, "b": 6.935, "c": 5.59}, "sites": [["Bi", "4c", 0.0915, 0.25, 0.4824], ["Au", "4a", 0, 0, 0], ["O", "4c", 0.4291, 0.25, 0.657], ["O", "8d", 0.1212, 0.5467, 0.6875]], "relaxed_in": "r²SCAN+rVV10", "starting_structure": "a calculated one from the Alexandria database"}, "ground_state": {"method": "r²SCAN+rVV10", "program": "our DFT code", "energy_above_hull_meV_per_atom": 40, "magnetic_order": "none"}, "notes_on_the_results": {"notes": ["Charges from +2 to 0 were calculated, in a supercell of 80 atoms whose images lie 11.2 Å apart. There, at one mean-value k-point, away from Γ, VASP relaxed seven defect structures with PBEsol, and then, with r²SCAN+rVV10, the best at each charge that the defect held. A relaxation stops, often at its first step in the second functional, once it is predicted to gain under 4 meV more in the first or 8 meV in the second, and that gain is counted. One that runs out of steps may have up to 50 meV left. The size correction (after Kumagai and Oba) uses a static permittivity taken as 13 to 33 by axis. In our DFT code's perturbation theory with r²SCAN a polar vibration is too near zero in frequency to fix the permittivity, and that vibration is taken as real and very soft. Of two sites it is on the one that is lowest at a charge of +2, by 0.21 eV in PBEsol. Its other charges were started only there, and on another site its levels may differ.", "Aligned by the mean electrostatic potential, HSE06's valence-band top lies 0.55 eV below r²SCAN+rVV10's, and its conduction-band bottom 0.38 eV above r²SCAN+rVV10's, whose gap is 1.09 eV with the supercell's settings. These values leave out spin–orbit coupling, which widens the ground state's gap by 0.04 eV. Unless it is said below, a deep level stays put while those edges move, so its depth changes by that edge's shift.", "At a charge of +1, with one unpaired electron and 75% of the atoms' spin on one O and one Au, its nearest Au (at first 1.99 Å away) moves about 0.1 Å inwards, and its 2 nearest Bi (at first 2.33 to 2.37 Å away) move about 0.2 Å outwards. At a charge of 0, its nearest Au (at first 1.99 Å away) moves about 0.2 Å inwards, and its 2 nearest Bi (at first 2.33 to 2.37 Å away) move about 0.15 Å outwards.", "By these energies the crystal can't form from O₂ at 1000 K and 1 bar (−1.10 eV for O), so, of the growths that its competing phases allow, the one that needs the least of that gas is taken, whether or not it is the best. These energies put the crystal 38 meV per atom above its competing phases of other formulas, so it is taken as level with them, which narrows the chemical potentials' range or fixes them.", "At a charge of +1 the defect can capture an electron from the conduction-band bottom, which frees 1.18 eV. The atoms then move, by 3.3 amu^½ Å in mass-weighted distance, and give 0.58 eV to phonons, so the emission peaks at 0.59 eV. Of that relaxation, 0.15 eV is the correction for the cell's size, mostly for the ions' polarisation beyond it. The motion and its forces are only those within the cell. By the forces that set off that motion, the phonons' mean energy is 34 meV, and so the Huang–Rhys factor is 17. That makes the band 0.33 eV wide at half its height in the cold, and 0.44 eV at 300 K. The two states' parabolas cross 0.15 eV up, which is the classical barrier to capture without light. Any error in HSE06's gap passes into these energies. Stiff modes rule the phonons' mean energy, so the Huang–Rhys factor is a lower bound. In our tests in GaN, this method's emission peaks were 0.15 to 0.9 eV too low.", "No run was made at a negative charge, since the search stops where PBEsol shows no level of the defect's own for more electrons, so such a state isn't ruled out.", "At a charge of +2, where it isn't stable, the last carriers may be the band's own, which only so small a cell holds near the defect.", "The remaining notes are on the crystal's structure and ground state.", "Another structure of this formula, one built by analogy with a form of LaAuO₃, in space group Pbcm, lies 34 meV per atom below the crystal."]}, "run_times": {"this_property": ["Our DFT code, r²SCAN single point, 2 runs (20 atoms): 10 s (36 k-points) and 22 s (144 k-points) on 4 vCPUs.", "Our DFT code, r²SCAN single point with band energies, 5 runs (20 atoms): from 21 s (36 k-points, bands at 73 k-points) to 46 s (36 k-points, bands at 47 k-points) on 4 vCPUs (Intel Xeon), summing to 2.5 min.", "Our DFT code, HSE06 single point with band energies (20 atoms, 54 k-points, bands at 4 k-points): 89 s on 16 vCPUs (AMD EPYC).", "Our DFT code, r²SCAN DFPT Γ-point phonons, permittivity and Born charges with their ground state (20 atoms, 72 k-points, further k-points of its own for the field's response): 7 s on one H100 GPU.", "pydefect, finite-size charge corrections, 8 runs: 2 to 3 s each on 4 vCPUs (AMD EPYC), summing to 21 s.", "Its runs, timed or not, include those on the perfect crystal, and any on an element, but not those behind its hull of competing phases."]}}